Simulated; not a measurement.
{"formula": "RbLi2Sb", "space_group": "Pmmn", "property": "electric field gradients and quadrupole couplings", "method": {"name": "r²SCAN+rVV10", "program": "dft", "known_error": "In our tests on 74 crystals, 83 quadrupole couplings of various elements lay typically 10% from the measured ones, and within 25% four times in five, though small ones can be far off."}, "notes": ["The gradients are for atoms at rest. Vzz is the tensor's principal value of largest size. A coupling is the size of eQVzz/h, for the isotope's tabulated quadrupole moment Q (Stone, IAEA, INDC(NDS)-0833, 2021).", "Spin–orbit coupling is left out, which can move the gradients at and beside Sb. In our tests it moved some heavy elements' by next to nothing, and Bi's in Bi₂Se₃ by over half.", "The remaining notes are on the crystal's structure and ground state.", "The gap in r²SCAN+rVV10 is typically 20 to 30% too narrow, by our tests."], "structure": {"origin_choice": 2, "cell": {"a": 4.773, "b": 7.313, "c": 6.666}, "sites": [["Rb", "2a", 0.25, 0.25, 0.1074], ["Li", "4e", 0.25, 0.0587, 0.5922], ["Sb", "2b", 0.25, 0.75, 0.3447]], "relaxed_in": "r²SCAN+rVV10", "starting_structure": "a calculated one, made by putting other elements into a structure from the Materials Project or the Crystallography Open Database and relaxing it with the learned potential PET-OMat"}, "values": {"sites": {"Rb": {"Vzz_1e21_V_per_m2": -2.08, "asymmetry": 0.67, "isotope": "87Rb", "quadrupole_coupling_size_MHz": 6.72, "highest_NQR_line_MHz": 3.6}, "Li": {"Vzz_1e21_V_per_m2": 0.26, "asymmetry": 0.0, "isotope": "7Li", "quadrupole_coupling_size_MHz": 0.256, "highest_NQR_line_MHz": 0.128}, "Sb": {"Vzz_1e21_V_per_m2": 7.28, "asymmetry": 0.47, "Vzz_axis": "along c", "isotope": "121Sb", "quadrupole_coupling_size_MHz": 95.6, "highest_NQR_line_MHz": 27.6}}}, "ground_state": {"method": "r²SCAN+rVV10", "program": "dft", "energy_above_hull_meV_per_atom": 0, "magnetic_order": "none"}, "notes_on_the_results": {"notes": ["By Löwdin's projections, Sb's p orbital along the axis of Vzz holds 1.62 electrons, and the two across it 1.63 each on average. These counts move charge from anions to cations, so they compare only between sites with like neighbours, and to about 0.03 electron. In our tests an imbalance of under 0.2 electron followed the gradient poorly."]}, "run_times": {"this_property": ["r²SCAN+rVV10 single point with electric field gradients (8 atoms, 180 k-points): 25 s on 4 vCPUs (Intel Xeon).", "r²SCAN+rVV10 single point (8 atoms, 180 k-points): 25 s on 4 vCPUs (Intel Xeon).", "Together these used 3.3 vCPU-minutes."]}}